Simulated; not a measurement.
{"formula": "BaNpVO6", "space_group": "P312", "property": "refractive index and optical absorption", "method": {"name": "r²SCAN by independent particles, moved to HSE06's gap, without excitons, local fields, phonons or spin–orbit coupling", "program": "dft", "known_error": "We have no test on magnets, and in our tests on 54 other crystals with direct gaps over 1.2 eV, it missed the refractive index measured below the gap by 3% on average."}, "notes": ["Spin–orbit coupling, which is left out, splits a partly filled f shell, and may change the gap and this spectrum markedly.", "HSE06 can hold up moments and open a false gap in a compound that is really a metal, as many with one d electron or a mixed valence are.", "The onsets share the error of HSE06's gap. We have no test on such magnets, and in our tests on four magnetic dioxides of actinides HSE06 missed the measured gap by 0.3 eV on average.", "Coordinates of k are in the reciprocal axes of the conventional cell.", "The remaining notes are on the crystal's structure and ground state.", "A partly filled 5f shell has several states in r²SCAN, and a calculation can end in one that is up to 0.1 eV per atom above the lowest, with another gap and another ranking of the magnetic orders.", "The ground state's moments on neptunium are the spins alone, without the orbital moments that spin–orbit coupling brings. The real moments on neptunium, and their order, may be quite different, or they may vanish.", "r²SCAN puts the filled 5f levels of neptunium too high and the empty ones too low, so the real gap may be much wider than r²SCAN's, as it was by 1.5 to 2 eV in our tests of three dioxides.", "r²SCAN can choose the wrong magnetic order, or give one to a crystal that really has none."], "caution": "Some of these results are doubtful; see the notes after them.", "structure": {"cell": {"a": 5.37, "c": 5.704}, "sites": [["Ba", "1a", 0, 0, 0], ["Np", "1d", "1/3", "2/3", 0.5], ["V", "1f", "2/3", "1/3", 0.5], ["O", "6l", 0.3897, 0.0187, 0.3101]], "relaxed_in": "r²SCAN", "starting_structure": "a calculated one from the Alexandria database"}, "values": {"refractive_index_at_long_wavelengths": 2.16, "electronic_permittivity": 4.66, "refractive_index_at_589_nm": 2.31, "refractive_index_at_589_nm_by_polarisation": {"across c": 2.46, "along c": 1.99}, "birefringence_at_long_wavelengths": 0.327, "birefringence_at_589_nm": 0.472, "abbe_number": null, "onset_of_direct_absorption_at_1_per_μm_eV": 2.59, "onset_above_band_gap_eV": 0.16, "onset_of_direct_absorption_at_10_per_μm_eV": 2.65, "direct_absorption_at_589_nm_per_μm": 0, "efficiency_of_an_ideal_solar_cell_0.5_μm_thick_by_direct_absorption_percent": 9.5}, "ground_state": {"method": "r²SCAN", "program": "dft", "energy_above_hull_meV_per_atom": 135, "magnetic_order": "ferromagnetic", "kind_of_order_is_decided_in_this_method": false}, "notes_on_the_results": {"notes": ["Every transition is moved up by 1.85 eV, which makes the least direct gap 2.59 eV, as in HSE06. The band gap in HSE06 is 2.43 eV, and without phonons nothing is absorbed between the two.", "The transition across r²SCAN's least direct gap, at a point near k = (0.66, −0.33, 0.43), is weak: its Kane energy 2|p|²/m is 0.02 eV, as a mean over polarisations (0.04 across c and 0.00 along c). The first transition at that point whose mean Kane energy is 1 eV or more lies 2.71 eV higher. But absorption is strong just above that gap, so the transition across the least direct gap doesn't describe the edge.", "The polarisations' onsets lie close together: their spread, from where one reaches 1 per μm to where all do, is 0.07 eV.", "Up to 10 eV, the mean ε₂, smoothed by 0.1 eV, has 7 peaks, of which the lowest in energy and the most prominent are 2.0 at 2.7 eV, 2.9 at 3.7 eV, 5.1 at 6.1 eV and 4.7 at 9.1 eV.", "The mean index rises by 0.3313 from 656 to 486 nm, for an Abbe number of 4.0, which doesn't count, since the crystal absorbs at or near those wavelengths.", "Sunlight (AM1.5G) offers 7.0 mA/cm² above the band gap of 2.43 eV, of which a film 500 nm thick on a mirror, with no reflection at its front, absorbs 4.8 by direct transitions. With only the radiative loss of a perfect absorber with that gap, a film's efficiency would be 9.5%. That is as uncertain as the absorption near the edge.", "The shift exceeds the gap that it corrects, so the strength of the absorption near the edge is uncertain. Where that absorption is strong, the index is uncertain too, even at long wavelengths. In a magnet one shift for all transitions is crude, and those within an ion's own shell, which colour many such crystals, are missing. With Np, spin–orbit coupling could lower the edge by anything from almost nothing to about 1.2 eV, and no value from this spectrum is corrected for that. If p, d or f levels of Np form a band edge, spin–orbit coupling mixes them, which can brighten a weak or forbidden transition, though not one that parity forbids. r²SCAN misplaces the f levels of Np, so the transitions from or to them are unreliable.", "The remaining notes are on the crystal's structure and ground state.", "The magnetic order is undecided, since the lowest states are too close to rank with confidence.", "The gap depends on the order: in r²SCAN and on the same k-points, another state, with opposed spins and no net moment, has a gap that is 0.09 eV wider."]}, "run_times": {"this_property": ["HSE06 single point with band energies, 2 runs (9 atoms, 4×4×4 k-mesh, bands at 3 k-points, spin-polarised): 93 s to 2.4 min each on 16 vCPUs (Intel Xeon).", "PBEsol+U single point, 2 runs (9 atoms, 3×3×3 k-mesh, spin-polarised): 8 to 12 s each on 4 vCPUs (Intel Xeon).", "PBEsol+U search for the lowest filling of the orbitals (9 atoms, 3×3×3 k-mesh, spin-polarised, light settings): 70 s on 4 vCPUs (Intel Xeon).", "r²SCAN single point with independent-particle optics, 2 runs (9 atoms, 392 k-points, spin-polarised): 2.1 min (1 k-point for the optics, 35 empty bands) and 19 min (52 empty bands, k·p interpolation between the k-points) on 4 vCPUs (Intel Xeon).", "Together these used 2.6 vCPU-hours."]}}